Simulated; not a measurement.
{"formula": "Cs2PtF6", "space_group": "P-3m1", "property": "Seebeck coefficient against doping and temperature", "of": {"carriers": "holes"}, "method": {"name": "Boltzmann equation at a constant relaxation time, on r²SCAN's bands with spin–orbit coupling", "program": "The DFT code and BoltzTraP2 26.3.1", "known_error": "In our only tests with gaps over 1 eV in r²SCAN, on three oxides and TiCoSb, whose gaps reach 2.2 eV, it fell short of all 14 measured coefficients, typically by a third."}, "notes": ["BoltzTraP2 interpolated the bands from 37 k-points that symmetry leaves distinct, and misses further points near the edges by about 1 meV.", "Each mass is that of one parabolic band with as many holes and the same conductivity or Seebeck coefficient.", "The values without an axis are for grains of all orientations side by side.", "While one sign of carrier conducts, the coefficient depends on how the relaxation time changes with energy, and not on its length. The second set of values has scattering in proportion to the density of states, which in doped crystals missed measurements by more, nearly always falling short, and sometimes had the wrong sign.", "Doping only moves the Fermi level in the static crystal's bands, which is crude at 10²¹ per cm³. Phonon drag and polarons are left out, and whether the crystal can be so doped or so heated isn't calculated.", "The remaining notes are on the crystal's structure and ground state.", "In our tests on compounds of Rh, Ir, Pd, Pt or Au with oxygen or a halogen, the gap in r²SCAN was typically 30 to 50% narrower than HSE06's, which may itself be too wide.", "With spin–orbit coupling a gap in r²SCAN is usually too narrow, so it needn't be nearer the real one than the gap without."], "caution": "Some of these results are doubtful; see the notes after them.", "structure": {"cell": {"a": 6.231, "c": 5.009}, "sites": [["Cs", "2d", "1/3", "2/3", 0.2944], ["Pt", "1a", 0, 0, 0], ["F", "6i", 0.1512, 0.8488, 0.7865]], "relaxed_in": "r²SCAN", "starting_structure": "a calculated one from the Materials Project"}, "values": {"net_doping_per_cm3": [1e+18, 1e+19, 1e+20, 1e+21], "seebeck_coefficient_microvolt_per_K": {"300 K": [804, 606, 406, 202], "600 K": [807, 608, 409, 204], "900 K": [810, 612, 413, 209]}, "seebeck_coefficient_with_scattering_by_density_of_states_microvolt_per_K": {"300 K": [810, 611, 412, 209], "600 K": [818, 620, 421, 217], "900 K": [833, 637, 438, 236]}, "seebeck_coefficient_by_axis_microvolt_per_K": {"a": {"300 K": [808, 610, 411, 206], "600 K": [809, 610, 411, 206], "900 K": [810, 613, 414, 209]}, "c": {"300 K": [793, 595, 396, 190], "600 K": [801, 602, 403, 198], "900 K": [808, 612, 413, 209]}}, "conductivity_over_relaxation_time_1e18_per_ohm_m_s": {"300 K": [8.3e-05, 0.00083, 0.0082, 0.075], "600 K": [4.1e-05, 0.00041, 0.0041, 0.037], "900 K": [2.7e-05, 0.00027, 0.0027, 0.025]}, "conductivity_over_relaxation_time_by_axis_1e18_per_ohm_m_s": {"a": {"300 K": [9e-05, 0.0009, 0.0089, 0.083], "600 K": [4.6e-05, 0.00046, 0.0045, 0.042], "900 K": [3.1e-05, 0.00031, 0.003, 0.028]}, "c": {"300 K": [6.8e-05, 0.00068, 0.0068, 0.061], "600 K": [3.2e-05, 0.00032, 0.0031, 0.029], "900 K": [2.1e-05, 0.00021, 0.0021, 0.019]}}, "fermi_level_below_the_valence_band_top_eV": {"300 K": [-0.23, -0.17, -0.11, -0.05], "600 K": [-0.47, -0.35, -0.23, -0.11], "900 K": [-0.71, -0.54, -0.36, -0.17]}, "conductivity_mass_in_electron_masses": {"300 K": [340, 340, 340, 370], "600 K": [690, 690, 690, 750], "900 K": [1000, 1000, 1000, 1100]}, "seebeck_mass_in_electron_masses": {"300 K": [11, 11, 11, 9.7], "600 K": [5.7, 5.7, 5.6, 5.0], "900 K": [3.9, 3.9, 3.9, 3.5]}, "highest_power_factor_over_relaxation_time_1e10_W_per_m_K2_s": {"300 K": 0.31, "600 K": 0.16, "900 K": 0.11}, "doping_at_that_power_factor_per_cm3": {"300 K": 1e+21, "600 K": 1e+21, "900 K": 1e+21}, "seebeck_coefficient_at_that_power_factor_microvolt_per_K": {"300 K": 205, "600 K": 204, "900 K": 209}, "gap_of_these_bands_eV": 3.03}, "ground_state": {"method": "r²SCAN", "program": "dft", "energy_above_hull_meV_per_atom": 0, "magnetic_order": "none"}, "notes_on_the_results": {"notes": ["The holes are so heavy that they may hop rather than move in bands, which the calculation assumes.", "The bands have a gap of 3.03 eV, against a gap of 3.27 eV without spin–orbit coupling.", "Within 0.3 eV of their top, the valence bands have maxima at L (one valley). Valleys with a barrier of under 15 meV between them count as one.", "The highest power factor is sought among the dopings of 10¹⁷ to 10²¹ per cm³ that give the coefficient the carriers' own sign, and leave the Fermi level within 0.5 eV of the gap. At 600 and 900 K it is still rising at one of those limits."]}, "run_times": {"this_property": ["r²SCAN+SOC single point with band energies, 2 runs (9 atoms, 80 k-points): 8 s (bands at 36 k-points) and 9 s (bands at 37 k-points) on 16 vCPUs (AMD EPYC).", "BoltzTraP2, band interpolation and Boltzmann transport (9 atoms, 5 bands, 37 irreducible k-points): 4 s on 4 vCPUs (Intel Xeon).", "BoltzTraP2, band interpolation and search for valleys (9 atoms, 5 bands, 37 irreducible k-points): 2 s on 4 vCPUs (Intel Xeon).", "Together these used 4.9 vCPU-minutes."]}}